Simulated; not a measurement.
{"formula": "ZnTiSn(PO4)3", "space_group": "R3c", "property": "refractive index and optical absorption", "method": {"name": "r²SCAN+U by independent particles, moved to HSE06's gap, without excitons, local fields, phonons or spin–orbit coupling", "program": "dft", "known_error": "We have no test on magnets, and in our tests on 54 other crystals with direct gaps over 1.2 eV, it missed the refractive index measured below the gap by 3% on average."}, "notes": ["In a magnet one shift for all transitions is crude, and those within an ion's own shell, which colour many such crystals, are missing.", "HSE06 can hold up moments and open a false gap in a compound that is really a metal, as many with one d electron or a mixed valence are.", "The onsets share the error of HSE06's gap. In our tests on seven magnetic oxides of Ti or V, HSE06's gap was 0.9 to 2.2 eV wider than the measured one.", "The remaining notes are on the crystal's structure and ground state.", "r²SCAN+U can choose the wrong magnetic order, or give one to a crystal that really has none.", "A U can give moments to a compound with one d electron that really has none, as it does the metal SrVO₃, and VO₂, whose ions really pair."], "caution": "The crystal's structure or ground state is in some doubt; see the notes after the results.", "values": {"refractive_index_at_long_wavelengths": 1.7, "electronic_permittivity": 2.88, "refractive_index_at_589_nm": 1.72, "refractive_index_at_589_nm_by_polarisation": {"across c": 1.71, "along c": 1.74}, "birefringence_at_long_wavelengths": 0.03, "birefringence_at_589_nm": 0.031, "abbe_number": null, "onset_of_direct_absorption_at_1_per_μm_eV": 2.97, "onset_above_band_gap_eV": 0.77, "onset_of_direct_absorption_at_10_per_μm_eV": 5.97, "direct_absorption_at_589_nm_per_μm": 0, "efficiency_of_an_ideal_solar_cell_0.5_μm_thick_by_direct_absorption_percent": 2.4}, "structure": {"cell": {"a": 8.685, "c": 20.749}, "sites": [["Zn", "6a", 0, 0, -0.001], ["Ti", "6a", 0, 0, 0.1386], ["Sn", "6a", 0, 0, 0.3508], ["P", "18b", -0.0009, 0.2975, 0.2436], ["O", "18b", 0.0011, 0.2028, 0.3055], ["O", "18b", 0.0128, 0.179, 0.9195], ["O", "18b", 0.1399, 0.4605, 0.8507], ["O", "18b", 0.1644, 0.4836, 0.237]], "relaxed_in": "r²SCAN+U (U = 1.4 eV on Ti)", "starting_structure": "a calculated one from the Materials Project"}, "ground_state": {"method": "r²SCAN+U", "program": "dft", "energy_above_hull_meV_per_atom": 47, "magnetic_order": "ferromagnetic", "kind_of_order_is_decided_in_this_method": false}, "notes_on_the_results": {"notes": ["Every transition is moved up by 0.93 eV, which makes the least direct gap 2.20 eV, as in HSE06. That is also its band gap.", "The transition across r²SCAN+U's least direct gap, at Γ, is forbidden or nearly so: its Kane energy 2|p|²/m is under 0.01 eV. No transition at that point up to 3.0 eV higher has a mean Kane energy of 1 eV.", "Direct absorption that is under 1 per μm, but can still matter in a thick piece, begins at the least direct gap of 2.20 eV.", "The polarisations' onsets lie close together: their spread, from where one reaches 1 per μm to where all do, is 0.01 eV.", "Up to 9 eV, the mean ε₂, smoothed by 0.1 eV, has peaks of 1.5 at 7.0 eV and 2.0 at 8.2 eV.", "The mean index rises by 0.0186 from 656 to 486 nm, for an Abbe number of 38.7, which doesn't count, since the crystal absorbs at or near those wavelengths.", "Sunlight (AM1.5G) offers 10.7 mA/cm² above the band gap of 2.20 eV, of which a film 500 nm thick on a mirror, with no reflection at its front, absorbs 1.4. With only the radiative loss of a perfect absorber with that gap, a film's efficiency would be 2.4%.", "The remaining notes are on the crystal's structure and ground state.", "The magnetic order is undecided, since the lowest states are too close to rank with confidence."]}, "run_times": {"this_property": ["HSE06 single point with band energies (36 atoms, 16 k-points, bands at 2 k-points, spin-polarised): 1.9 min on 16 vCPUs (AMD EPYC).", "r²SCAN+U single point with independent-particle optics (36 atoms, 128 k-points, 237 bands, k·p interpolation between the k-points, spin-polarised): 1.8 min on 16 vCPUs (AMD EPYC).", "r²SCAN+U single point with independent-particle optics (36 atoms, 128 k-points, 1 k-point for the optics, 55 empty bands, spin-polarised): 91 s on 16 vCPUs (AMD EPYC).", "Together these used 83 vCPU-minutes."]}}